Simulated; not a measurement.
{"material": "amorphous SiO₂/largely crystalline HfO₂ with an oxide layer of Y", "family": "dipole layers between amorphous silica and largely crystalline hafnia", "design": {"dopant": "Y", "codopant": null, "share": 50}, "added_cations_1e14_per_cm2": {"Y": 7.26}, "method": "Learned potentials made this structure. NEP89 quenched the two films, and PET-MAD relaxed them, and then, with every mass set to 25 u, melted the middle of the stack at 5000 K, held it at 3200 K for 4.5 ps, cooled it to 1400 K in 9 ps and then to 100 K, and relaxed it. r²SCAN at 500 eV (PAW, Γ point, dipole correction) then relaxed it for up to 12 steps, towards 0.12 eV/Å. Atoms tagged 0 stayed where the potentials put them, and those tagged 2 moved as one body. The undoped stacks' and crystalline oxides' values were calculated beforehand in the DFT code, with the same PAW files. A threshold shift is the vacuum step of a blank, which is the same stack with a layer of HfO₂, less this stack's.", "check_against_measurements": "This method missed its check: for six elements, differences between mean shifts were 0.32 V off, where 0.25 was allowed and predicting no change gives 0.44. That supports a large change's direction, and not its size. The other quantities are unchecked. Measured with Y alone, in other stacks: −0.14 V for 0.1 nm of its oxide, and −0.22 V for 0.7 nm (Zheng et al., IEEE Transactions on Electron Devices, 2022).", "limits": "There is no silicon channel, gate metal or fixed charge, and the layer was put at the interface by hand. The potentials have no explicit long-range electrostatics. PET-MAD's energies favour large dipoles more than r²SCAN's do, so it probably exaggerates differences between layers. The slab's free faces can set its gap. The melt's height is fixed by an assumed volume for each oxide, which the added thickness mostly repeats.", "note": "This is one small glass. Its step scatters from glass to glass by 0.6 to 1.2 V, depending on the layer, so only the mean of many is a prediction. A state's shares are as the DFT code divides it among the atoms, and another division would give other shares.", "zero_of_the_shifts": "The blank only adds HfO₂ to HfO₂, which should shift nothing, yet its vacuum step lies 0.26 ± 0.05 V from that of the stack with no layer, for an unknown cause. So the zero of these shifts is unsure by about that much, and those from the blank were mostly more negative than the measured ones.", "threshold_shift_of_all_cells_V": {"mean": -0.468, "standard_error": 0.07, "cells": 128, "mean_from_the_stack_with_no_layer": -0.203}, "r2SCAN": {"vacuum_step_hafnia_less_silica_eV": 0.525, "slab_gap_eV": 3.688, "highest_filled_state_shares": {"Si": 0.0, "O": 0.95, "Hf": 0.05, "Y": 0.0}, "lowest_empty_state_shares": {"Si": 0.29, "O": 0.69, "Hf": 0.0, "Y": 0.02}, "threshold_shift_V": -2.053, "largest_force_left_eV_per_angstrom": 0.078, "dopants": {"Y": {"effective_coordination_number": 5.38, "oxygen_bond_angstrom": 2.284, "share_of_its_oxygens_on_Si": 0.55, "share_of_its_oxygens_on_Hf": 0.58}}, "Si_O_Si_bridges": 40, "oxygens_on_one_Si": 16, "O_O_bonds": 0}, "structure_from_the_learned_potentials": {"cell_angstrom": [10.5, 10.5, 29.0], "elements": "Si O O O O O O O O O Si O Si O O Si Si Si O O O O Si O O O O O Si O O Si O O O Si Si O O O O O O O O Si O Si O O Si Si Si O Si Si Si Si O O Si O O Si O O O Si O O Si O O O Hf Hf Hf O O Hf Hf O O O O Hf O O O Hf O O Hf O O O Hf O O Hf Hf Hf O Hf O O O O Hf O Hf O O O Hf Hf O O O O Hf O Hf O Hf O O O O Hf O O O O O O O Hf O O O O Hf Hf O Y Y Y Y O Y O O Y O Y O Y O O O O O O", "tags": "10111111100010110000100100100100111111000100100010111111100011001100011121121111111122221112121212122121122122222111212221212212122211211121122211111111111111111111", "positions_angstrom": [[6.369, 4.04, 16.549], [1.604, 3.578, 8.478], [8.688, 1.631, 9.611], [9.533, 8.57, 11.713], [7.988, 3.329, 11.614], [3.732, 8.675, 16.712], [5.48, 8.084, 14.432], [4.235, 6.065, 10.63], [2.665, 9.633, 10.022], [5.848, 6.997, 8.84], [1.526, 3.075, 6.945], [8.261, 9.441, 5.213], [9.136, 2.407, 10.923], [1.726, 1.472, 6.879], [9.321, 5.61, 11.856], [0.36, 5.229, 12.273], [8.939, 3.014, 5.86], [4.393, 4.19, 6.887], [9.164, 0.213, 7.336], [5.529, 4.785, 5.828], [4.114, 1.407, 9.854], [5.599, 0.946, 6.042], [9.341, 0.075, 5.719], [8.1, 4.781, 13.914], [7.541, 5.536, 7.398], [2.897, 3.779, 6.281], [4.588, 3.54, 11.399], [0.413, 10.182, 5.457], [8.28, 0.438, 8.657], [1.219, 6.503, 12.919], [4.138, 5.215, 8.119], [7.196, 8.347, 5.846], [1.322, 5.087, 10.904], [6.431, 5.387, 11.96], [8.566, 9.594, 9.522], [9.332, 8.313, 10.13], [1.925, 8.602, 8.967], [3.863, 5.435, 13.079], [1.435, 9.415, 7.697], [3.192, 10.084, 5.809], [8.231, 4.339, 5.156], [9.836, 1.418, 11.961], [5.116, 2.912, 7.582], [6.744, 0.899, 8.372], [8.497, 7.021, 9.542], [7.1, 5.345, 5.838], [7.702, 2.66, 6.883], [7.386, 6.855, 8.342], [3.041, 7.448, 8.736], [7.171, 6.848, 5.158], [1.223, 3.699, 10.047], [4.331, 6.472, 9.081], [3.688, 2.207, 11.189], [10.177, 3.414, 10.226], [4.24, 10.299, 9.648], [7.932, 4.805, 12.33], [4.814, 9.005, 15.563], [1.708, 10.411, 6.441], [7.702, 8.119, 7.375], [9.097, 1.572, 5.068], [4.829, 5.101, 11.795], [0.338, 3.972, 13.332], [4.488, 10.1, 8.038], [6.295, 1.896, 7.18], [0.522, 8.155, 9.731], [5.192, 9.64, 10.721], [5.653, 8.899, 5.863], [4.717, 10.113, 6.429], [10.487, 3.394, 6.37], [2.1, 2.652, 10.962], [2.812, 6.584, 13.588], [3.164, 8.059, 13.037], [4.7, 5.947, 23.932], [9.825, 3.715, 16.815], [1.088, 7.387, 16.446], [6.139, 9.45, 22.405], [10.41, 2.557, 18.323], [2.001, 1.823, 15.321], [8.795, 9.5, 16.007], [7.759, 0.806, 19.695], [1.842, 7.734, 19.63], [4.083, 4.416, 18.847], [6.35, 2.457, 20.288], [6.457, 5.995, 20.345], [2.258, 5.949, 23.881], [0.888, 2.449, 22.4], [9.95, 9.449, 23.932], [5.024, 0.7, 22.114], [1.415, 5.858, 20.31], [5.019, 2.511, 18.688], [8.919, 2.691, 19.719], [10.273, 7.699, 22.117], [2.594, 0.288, 16.315], [5.025, 7.698, 22.119], [8.79, 9.502, 19.279], [10.274, 4.2, 22.116], [9.987, 9.815, 17.595], [2.258, 2.45, 23.873], [3.72, 0.85, 17.956], [8.804, 4.198, 23.509], [6.141, 2.449, 22.41], [7.7, 4.423, 19.846], [9.95, 5.949, 23.932], [7.809, 7.613, 19.808], [6.86, 7.704, 18.104], [5.024, 4.198, 22.118], [2.3, 0.697, 21.918], [3.581, 2.23, 20.078], [0.889, 5.95, 22.406], [2.258, 9.453, 23.879], [3.552, 4.197, 23.506], [7.509, 2.452, 23.888], [7.552, 4.195, 21.925], [1.06, 0.738, 18.049], [2.412, 4.039, 19.86], [9.243, 3.512, 14.988], [7.552, 0.704, 21.925], [1.012, 9.539, 20.338], [7.551, 7.699, 21.924], [4.699, 9.448, 23.929], [3.552, 0.697, 23.504], [8.977, 1.1, 17.774], [6.138, 5.948, 22.408], [3.317, 9.176, 19.506], [3.553, 7.697, 23.507], [7.509, 9.452, 23.879], [4.073, 10.332, 14.884], [2.302, 4.201, 21.919], [1.65, 3.716, 18.013], [8.803, 7.698, 23.508], [9.952, 2.448, 23.929], [10.273, 0.698, 22.114], [1.098, 9.39, 16.147], [6.376, 0.905, 18.227], [4.699, 2.446, 23.932], [1.058, 2.405, 20.199], [9.4, 1.597, 14.661], [2.371, 0.55, 19.749], [7.509, 5.95, 23.881], [6.441, 9.518, 20.283], [6.748, 3.862, 18.145], [2.301, 7.699, 21.923], [0.889, 9.449, 22.404], [8.804, 0.698, 23.508], [4.884, 3.3, 16.603], [5.094, 9.862, 12.906], [5.236, 9.352, 18.443], [7.415, 0.764, 15.977], [1.359, 8.684, 11.984], [2.489, 6.309, 15.159], [7.547, 7.417, 16.056], [6.995, 0.071, 13.711], [0.359, 8.074, 18.272], [1.358, 1.78, 13.281], [8.889, 5.953, 19.512], [9.112, 10.322, 13.322], [7.344, 3.016, 15.73], [3.193, 4.804, 16.861], [0.867, 10.186, 13.274], [2.345, 6.583, 17.881], [6.129, 9.51, 16.381], [9.79, 6.858, 15.957], [6.348, 5.558, 16.1], [3.575, 1.239, 12.466]]}, "structure_after_r2SCAN": {"cell_angstrom": [10.5, 10.5, 29.0], "elements": "Si O O O O O O O O O Si O Si O O Si Si Si O O O O Si O O O O O Si O O Si O O O Si Si O O O O O O O O Si O Si O O Si Si Si O Si Si Si Si O O Si O O Si O O O Si O O Si O O O Hf Hf Hf O O Hf Hf O O O O Hf O O O Hf O O Hf O O O Hf O O Hf Hf Hf O Hf O O O O Hf O Hf O O O Hf Hf O O O O Hf O Hf O Hf O O O O Hf O O O O O O O Hf O O O O Hf Hf O Y Y Y Y O Y O O Y O Y O Y O O O O O O", "tags": "10111111100010110000100100100100111111000100100010111111100011001100011121121111111122221112121212122121122122222111212221212212122211211121122211111111111111111111", "positions_angstrom": [[6.449, 3.859, 16.405], [1.604, 3.578, 8.478], [8.64, 1.647, 9.623], [9.598, 8.52, 11.705], [8.135, 3.255, 11.775], [4.002, 8.449, 16.538], [5.742, 7.993, 14.231], [4.282, 6.026, 10.624], [2.681, 9.633, 10.004], [5.848, 6.997, 8.84], [1.526, 3.075, 6.945], [8.261, 9.441, 5.213], [9.204, 2.316, 10.964], [1.726, 1.472, 6.879], [9.383, 5.581, 11.794], [0.418, 5.206, 12.22], [8.939, 3.014, 5.86], [4.393, 4.19, 6.887], [9.164, 0.213, 7.336], [5.529, 4.785, 5.828], [4.137, 1.394, 9.816], [5.599, 0.946, 6.042], [9.341, 0.075, 5.719], [8.191, 4.93, 13.933], [7.541, 5.536, 7.398], [2.897, 3.779, 6.281], [4.692, 3.499, 11.33], [0.413, 10.182, 5.457], [8.28, 0.438, 8.657], [1.294, 6.453, 12.876], [4.138, 5.215, 8.119], [7.196, 8.347, 5.846], [1.356, 5.081, 10.841], [6.522, 5.326, 11.898], [8.61, 9.594, 9.516], [9.368, 8.302, 10.128], [1.937, 8.597, 8.96], [3.955, 5.345, 13.044], [1.435, 9.415, 7.697], [3.192, 10.084, 5.809], [8.231, 4.339, 5.156], [9.943, 1.249, 11.876], [5.116, 2.912, 7.582], [6.744, 0.899, 8.372], [8.506, 7.024, 9.526], [7.1, 5.345, 5.838], [7.702, 2.66, 6.883], [7.386, 6.855, 8.342], [3.061, 7.446, 8.743], [7.171, 6.848, 5.158], [1.264, 3.664, 10.054], [4.341, 6.464, 9.088], [3.754, 2.186, 11.172], [10.236, 3.332, 10.261], [4.252, 10.288, 9.64], [8.02, 4.793, 12.35], [5.053, 8.858, 15.402], [1.708, 10.411, 6.441], [7.702, 8.119, 7.375], [9.097, 1.572, 5.068], [4.919, 5.049, 11.758], [0.416, 3.951, 13.266], [4.488, 10.1, 8.038], [6.295, 1.896, 7.18], [0.544, 8.126, 9.699], [5.237, 9.596, 10.65], [5.653, 8.899, 5.863], [4.717, 10.113, 6.429], [10.487, 3.394, 6.37], [2.178, 2.654, 10.963], [2.892, 6.492, 13.537], [3.256, 7.963, 13.008], [4.926, 5.773, 23.749], [10.002, 3.621, 16.697], [1.112, 7.113, 16.379], [6.365, 9.276, 22.223], [10.668, 2.392, 18.132], [2.18, 1.562, 15.252], [9.013, 9.442, 15.722], [7.978, 0.646, 19.538], [2.006, 7.563, 19.48], [4.333, 4.27, 18.744], [6.574, 2.291, 20.106], [6.685, 5.83, 20.146], [2.484, 5.775, 23.698], [1.114, 2.276, 22.217], [10.176, 9.275, 23.749], [5.25, 0.526, 21.931], [1.609, 5.677, 20.136], [5.206, 2.314, 18.546], [9.145, 2.52, 19.512], [10.499, 7.526, 21.935], [2.778, 0.025, 16.212], [5.251, 7.524, 21.936], [8.969, 9.364, 19.06], [10.5, 4.026, 21.933], [10.167, 9.659, 17.4], [2.484, 2.276, 23.691], [3.931, 0.609, 17.821], [9.03, 4.024, 23.326], [6.367, 2.275, 22.228], [7.919, 4.24, 19.668], [10.176, 5.775, 23.749], [8.029, 7.409, 19.619], [7.089, 7.504, 17.9], [5.25, 4.024, 21.935], [2.526, 0.523, 21.736], [3.774, 2.056, 19.908], [1.115, 5.776, 22.223], [2.484, 9.279, 23.696], [3.778, 4.023, 23.324], [7.735, 2.278, 23.705], [7.778, 4.021, 21.742], [1.266, 0.522, 17.859], [2.617, 3.882, 19.67], [9.37, 3.512, 14.899], [7.778, 0.53, 21.742], [1.202, 9.388, 20.148], [7.777, 7.525, 21.741], [4.925, 9.274, 23.747], [3.778, 0.523, 23.321], [9.203, 0.958, 17.559], [6.364, 5.774, 22.225], [3.509, 8.972, 19.331], [3.779, 7.524, 23.325], [7.735, 9.278, 23.696], [4.29, 10.189, 14.775], [2.528, 4.027, 21.737], [1.91, 3.587, 17.802], [9.029, 7.524, 23.325], [10.178, 2.274, 23.746], [10.499, 0.524, 21.931], [1.29, 9.083, 16.022], [6.592, 0.735, 18.067], [4.925, 2.272, 23.75], [1.266, 2.235, 19.986], [9.686, 1.622, 14.517], [2.579, 0.358, 19.586], [7.735, 5.776, 23.698], [6.66, 9.337, 20.103], [6.951, 3.708, 17.956], [2.527, 7.525, 21.741], [1.115, 9.275, 22.221], [9.03, 0.525, 23.326], [5.038, 3.012, 16.494], [5.306, 9.907, 12.822], [5.443, 9.157, 18.29], [7.564, 0.673, 15.907], [1.474, 8.632, 11.966], [2.574, 6.158, 15.086], [7.621, 7.18, 15.827], [7.155, 0.11, 13.643], [0.441, 7.869, 18.151], [1.389, 1.702, 13.304], [9.113, 5.763, 19.335], [9.259, 10.19, 13.384], [7.479, 2.947, 15.525], [3.588, 4.819, 16.76], [1.006, 10.094, 13.256], [2.521, 6.459, 17.763], [6.363, 9.349, 16.231], [9.804, 6.627, 15.816], [6.132, 5.377, 16.012], [3.691, 1.196, 12.424]]}, "run_times": ["melt and quench of 2 cells with the learned potential PET-MAD, 64 runs (164 atoms): 2,638 to 8,267 s each on 4 vCPUs (AMD EPYC, Intel Xeon).", "r²SCAN relaxation, 128 runs (164 atoms): 107 to 719 s each on 16 vCPUs (AMD EPYC, Intel Xeon).", "HSE06 single point, 4 runs (164 atoms): 399 to 619 s each on 16 vCPUs (AMD EPYC, Intel Xeon)."]}